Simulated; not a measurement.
{"formula": "Ba2La2Cu2Ti2O11", "space_group": "P4/mmm", "property": "relaxed structure and formation energy", "method": {"name": "r²SCAN", "program": "dft", "known_error": "On oxides and halides in our tests, it missed measured formation enthalpies by 0.07 eV per atom and volumes by 1% on average. Its competing phases and elements may have used any of our builds. Put on one zero, their energies agreed within 0.13 meV per atom in nine of ten, but about one magnetic run in fifty ended in another state."}, "notes": ["The hull is built from a list of measured and predicted phases of these elements, in the same method. Most of those were relaxed by a learned potential and then loosely by DFT, which in a few left the potential's cell as it was.", "In our tests the cohesive energies of 22 transition metals missed by 0.4 eV per atom on average, and a compound carries its elements' errors in proportion.", "A label such as La1 counts that element's sites, in the structure's order.", "Our list of phases has no other structure of this formula, so none was compared.", "The relaxed crystal is itself among the listed phases, one from the Materials Project.", "Its gap is called direct or indirect in the zone of the magnetic cell, which is twice as large as the crystal's primitive cell and folds its bands.", "r²SCAN can choose the wrong magnetic order, or give one to a crystal that really has none."], "caution": "Some of these results are doubtful; see the notes after them.", "values": {"formation_energy_eV_per_atom": -2.952, "energy_above_hull_meV_per_atom": 0, "cohesive_energy_eV_per_atom": 6.13, "band_gap_eV": 0.46, "gap_is_direct": false, "least_direct_gap_eV": 1.16, "density_g_per_cm3": 6.44, "volume_Å3_per_atom": 12.9, "magnetic_order": "antiferromagnetic", "kind_of_order_is_decided_in_this_method": true, "net_moment_μB_per_formula_unit": 0.0, "dimensions_of_bonding": 3, "is_polar": false, "nearest_neighbours_Å": {"Ti–O": 1.84, "Cu–O": 1.97, "La–O": 2.52, "Ba–O": 2.8}, "neighbours": {"Ba": "12 O (4 at 2.80, 4 at 2.91 and 4 at 3.09 Å) [BaO₁₂ cuboctahedron]", "La1": "12 O (8 at 2.69 and 4 at 2.78 Å) [LaO₁₂ cuboctahedron]", "La2": "8 O at 2.52 Å [LaO₈ cube]", "Cu": "5 O (4 at 1.97 and 1 at 2.34 Å) [CuO₅ square pyramid]", "Ti": "6 O (1 at 1.84, 4 at 1.97 and 1 at 2.03 Å) [TiO₆ octahedron, uneven bonds, angles 84 to 96°]", "O1": "2 Ti at 2.03 Å (180° apart) and 4 La at 2.78 Å", "O2": "1 Ti at 1.84 Å, 1 Cu at 2.34 Å (Ti–O–Cu 180°) and 4 Ba at 2.80 Å", "O3": "2 Ti at 1.97 Å (169° apart), 2 La at 2.69 Å and 2 Ba at 3.09 Å", "O4": "2 Cu at 1.97 Å (170° apart), 2 La at 2.52 Å and 2 Ba at 2.91 Å"}, "shortest_distances_of_other_pairs_Å": {"La–Cu": 3.28, "Ba–Cu": 3.41, "La–Ti": 3.44, "Cu–Cu": 3.5, "Ba–Ti": 3.54, "Ba–La": 3.73, "Ba–Ba": 3.93, "La–La": 3.93, "Ti–Ti": 3.93}, "lowest_mixture_of_other_formulas": [{"formula": "BaTiO3", "space_group": "R3m", "share_of_atoms": 0.526, "formation_energy_eV_per_atom": -3.408, "structure_is_from": "the Materials Project"}, {"formula": "La2CuO4", "space_group": "I4/mmm", "share_of_atoms": 0.368, "formation_energy_eV_per_atom": -2.874, "structure_is_from": "the Materials Project"}, {"formula": "CuO", "space_group": "C2/c", "share_of_atoms": 0.105, "formation_energy_eV_per_atom": -0.771, "structure_is_from": "the Materials Project"}], "energy_above_that_mixture_meV_per_atom": -18}, "structure": {"cell": {"a": 3.926, "c": 15.903}, "sites": [["Ba", "2g", 0, 0, 0.2657], ["La", "1a", 0, 0, 0], ["La", "1b", 0, 0, 0.5], ["Cu", "2h", 0.5, 0.5, 0.3898], ["Ti", "2h", 0.5, 0.5, 0.1274], ["O", "1c", 0.5, 0.5, 0], ["O", "2h", 0.5, 0.5, 0.2429], ["O", "4i", 0, 0.5, 0.1152], ["O", "4i", 0, 0.5, 0.4004]], "relaxed_in": "r²SCAN", "before_relaxation": {"source": "a calculated one from the Materials Project", "space_group": "P4/mmm", "cell": {"a": 3.961, "c": 16.024}, "sites": [["Ba", "2g", 0, 0, 0.2656], ["La", "1a", 0, 0, 0], ["La", "1b", 0, 0, 0.5], ["Cu", "2h", 0.5, 0.5, 0.3891], ["Ti", "2h", 0.5, 0.5, 0.1269], ["O", "1c", 0.5, 0.5, 0], ["O", "2h", 0.5, 0.5, 0.2431], ["O", "4i", 0, 0.5, 0.1148], ["O", "4i", 0, 0.5, 0.4014]]}}, "notes_on_the_results": {"notes": ["A learned potential took the relaxation's first steps, and DFT finished it. Its relaxation looked for no distortion of lower symmetry, except any that an order of spins or orbitals brings. A separate calculation of its harmonic phonons, in the same method, gave an imaginary mode. That may mean that the crystal would distort at 0 K, but in a metal or a magnet it can also be only an error of that calculation. These values are for the structure as given.", "Through its 12 O, Ba shares faces with 4 Ba, 2 La, 4 Cu and 4 Ti, and corners with 4 Ba and 8 La. Through its 12 O, La1 shares faces with 2 Ba, 4 La and 8 Ti, and corners with 8 Ba and 4 La. Through its 8 O, La2 shares faces with 2 Ba, edges with 4 La and 8 Cu, and corners with 8 Ba. Through its 5 O, Cu shares faces with 4 Ba, edges with 4 La, and corners with 4 Cu (Cu–O–Cu 170°) and 1 Ti. Through its 6 O, Ti shares faces with 4 Ba and 4 La, and corners with 1 Cu and 5 Ti (Ti–O–Ti 169 to 180°).", "The formation energy is relative to bcc Ba, double hcp La, fcc Cu, ω-Ti (lower in r²SCAN than its usual form) and O₂ molecules.", "Without a U, the gap in r²SCAN of a compound with moments on an open d shell can be several times too narrow."]}, "run_times": {"relaxation_and_ground_state": ["r²SCAN single point, 9 runs: from 20 s (19 atoms, 32 k-points, spin-polarised) to 92 s (19 atoms, 392 k-points, spin-polarised) on 4 vCPUs, summing to 6.8 min.", "r²SCAN single point, 7 runs (38 atoms, 72 k-points, spin-polarised, light settings): 13 to 29 s each on 16 vCPUs (AMD EPYC), summing to 2.4 min.", "r²SCAN relaxation, 2 runs (spin-polarised, 5 steps): 19 s (19 atoms, 196 k-points) and 27 s (38 atoms, 100 k-points) on 16 vCPUs (AMD EPYC).", "r²SCAN single point (19 atoms, 32 k-points, spin-polarised): 16 s on 4 vCPUs (Intel Xeon 6975P-C).", "r²SCAN relaxation (19 atoms, 196 k-points, spin-polarised, 7 steps): 2.1 min on 4 vCPUs (Intel Xeon Platinum 8175M).", "r²SCAN single point with band energies, 2 runs (38 atoms, 100 k-points, spin-polarised): 4 s (bands at 7 k-points) and 4 s (bands at 42 k-points) on one H100 GPU.", "r²SCAN single point with band energies, 3 runs (38 atoms, 100 k-points, bands at 7 k-points, spin-polarised): 50 s to 1.7 min each on 4 vCPUs, summing to 3.4 min.", "r²SCAN single point with band energies (38 atoms, 100 k-points, bands at 7 k-points, spin-polarised): 29 s on 16 vCPUs (AMD EPYC).", "Together these used 1.8 vCPU-hours and 8 s of an H100."]}}